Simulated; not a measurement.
{"formula": "SrRuPdGe2", "space_group": "I-4m2", "property": "relaxed structure and formation energy", "method": {"name": "r²SCAN", "program": "dft", "known_error": "On alloys and other crystals with few anions or none in our tests, it missed measured formation enthalpies by 0.05 eV per atom and volumes by 1.5% on average. Its competing phases and elements may have used one too. Put on one zero, their energies agreed within 0.13 meV per atom in nine of ten, but about one magnetic run in fifty ended in another state."}, "notes": ["A learned potential took the relaxation's first steps, and DFT finished it. No distortion of lower symmetry was looked for, except any that an order of spins or orbitals brings, so the crystal may be unstable against one.", "The hull is built from a list of measured and predicted phases of these elements, in the same method. Most of those were relaxed by a learned potential and then loosely by DFT, which in a few left the potential's cell as it was.", "In our tests the cohesive energies of 22 transition metals missed by 0.4 eV per atom on average, and a compound carries its elements' errors in proportion.", "The states at the Fermi level are averaged over about 0.1 eV.", "Our list of phases has no other structure of this formula, so none was compared."], "structure": {"cell": {"a": 4.205, "c": 10.963}, "sites": [["Sr", "2a", 0, 0, 0], ["Ru", "2c", 0, 0.5, 0.25], ["Pd", "2d", 0, 0.5, 0.75], ["Ge", "4e", 0, 0, 0.3684]], "relaxed_in": "r²SCAN", "before_relaxation": {"source": "a calculated one from the Alexandria database", "space_group": "I-4m2", "cell": {"a": 4.247, "c": 10.945}, "sites": [["Sr", "2a", 0, 0, 0], ["Ru", "2c", 0, 0.5, 0.25], ["Pd", "2d", 0, 0.5, 0.75], ["Ge", "4e", 0, 0, 0.3699]]}}, "values": {"formation_energy_eV_per_atom": -0.65, "energy_above_hull_meV_per_atom": 0, "cohesive_energy_eV_per_atom": 4.64, "band_gap_eV": 0.0, "states_at_fermi_level_per_eV_per_atom": 0.29, "unenhanced_sommerfeld_coefficient_mJ_per_K2_per_mol_of_atoms": 0.69, "density_g_per_cm3": 7.54, "volume_Å3_per_atom": 19.39, "magnetic_order": "none", "dimensions_of_bonding": 3, "is_polar": false, "nearest_neighbours_Å": {"Pd–Ge": 2.47, "Ru–Ge": 2.47, "Sr–Ge": 3.31}, "neighbours": {"Sr": "8 Ge at 3.31 Å, 4 Ru at 3.45 Å and 4 Pd at 3.45 Å", "Ru": "4 Ge at 2.47 Å, 4 Pd at 2.97 Å and 4 Sr at 3.45 Å", "Pd": "4 Ge at 2.47 Å, 4 Ru at 2.97 Å and 4 Sr at 3.45 Å", "Ge": "2 Ru at 2.47 Å, 2 Pd at 2.47 Å, 1 Ge at 2.89 Å and 4 Sr at 3.31 Å"}, "lowest_mixture_of_other_formulas": [{"formula": "SrPd2Ge2", "space_group": "I4/mmm", "share_of_atoms": 0.5, "formation_energy_eV_per_atom": -0.731, "structure_is_from": "the Materials Project"}, {"formula": "SrRu2Ge2", "space_group": "Fddd", "share_of_atoms": 0.5, "formation_energy_eV_per_atom": -0.55, "structure_is_by_analogy": true}], "energy_above_that_mixture_meV_per_atom": -10}, "notes_on_the_results": {"notes": ["The formation energy is relative to fcc Sr (ferromagnetic in r²SCAN, unlike the real metal; the moments lower that metal by about 8 meV per Sr atom), hcp Ru, fcc Pd (ferromagnetic in r²SCAN, unlike the real metal; the moments lower that metal by about 10 meV per Pd atom) and diamond Ge.", "No lower state came from starting with parallel or opposed spins.", "Its electrons could fill whole bands, but these overlap the next by at least 1.42 eV."]}, "run_times": {"relaxation_and_ground_state": ["The learned potential PET-MAD, first guess at the structure, which DFT may not use (5 atoms): 11 s on 4 vCPUs (Intel Xeon).", "r²SCAN single point, 10 runs: from 7 s (5 atoms, 400 k-points, light settings) to 36 s (10 atoms, 200 k-points, spin-polarised, light settings) on 4 vCPUs (AMD EPYC), summing to 2.4 min.", "r²SCAN single point (10 atoms, 288 k-points, spin-polarised, light settings): 19 s on 16 vCPUs (AMD EPYC).", "r²SCAN relaxation (5 atoms, 400 k-points, 5 steps): 16 s on 4 vCPUs (AMD EPYC).", "r²SCAN single point with band energies (5 atoms, 512 k-points, bands at 187 k-points): 21 s on 4 vCPUs (AMD EPYC).", "Together these used 18 vCPU-minutes."]}}